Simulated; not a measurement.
{"formula": "C16H14IN3O2", "space_group": "P1", "property": "band gap under pressure", "method": {"name": "r²SCAN+rVV10, from cells of slightly less and more volume with the shape and atoms relaxed, at 0 K", "program": "dft", "known_error": "In our tests of r²SCAN on nine mostly stiff crystals without moments, the gap's dE/d ln V was on average 1.0 eV from the measured one and its dE/dP 7 meV per GPa, though a soft crystal's error per GPa can be many times that."}, "notes": ["Its molecules, chains or layers are only weakly bound to one another, so the modulus, and any slope per GPa, is rough.", "The slopes leave out spin–orbit coupling, which can change them.", "The remaining notes are on the crystal's structure and ground state.", "In a crystal of molecules, the gap in r²SCAN+rVV10 was typically 35 to 45% narrower than by G₀W₀ in our tests."], "values": {"gap_slope_with_pressure_meV_per_GPa": -142, "gap_slope_with_log_volume_eV": 1.71, "least_direct_gap_slope_with_log_volume_eV": 1.89, "hydrostatic_bulk_modulus_GPa": 12.0}, "structure": {"cell": {"a": 3.988, "b": 7.234, "c": 12.838, "alpha": 95.1, "beta": 87.85, "gamma": 91.78}, "sites": [["C", "1a", 0, 0, 0], ["C", "1a", -0.0087, 0.0491, 0.8167], ["C", "1a", 0.1702, 0.1725, 0.018], ["C", "1a", 0.1596, 0.2192, 0.8348], ["C", "1a", 0.2501, 0.28, 0.9357], ["C", "1a", 0.3646, 0.1573, 0.2011], ["C", "1a", 0.4045, 0.2969, 0.2805], ["C", "1a", 0.4291, 0.4437, 0.4596], ["C", "1a", 0.5071, 0.2935, 0.3878], ["C", "1a", 0.5176, 0.4458, 0.5629], ["C", "1a", 0.6762, 0.1435, 0.4229], ["C", "1a", 0.6844, 0.2987, 0.5976], ["C", "1a", 0.7294, 0.7377, 0.0695], ["C", "1a", 0.7634, 0.1475, 0.5273], ["C", "1a", 0.9174, 0.8478, 0.3828], ["C", "1a", 0.9139, 0.9389, 0.8981], ["H", "1a", 0.1648, 0.8929, 0.4109], ["H", "1a", 0.2226, 0.3043, 0.7714], ["H", "1a", 0.2919, 0.5557, 0.4325], ["H", "1a", 0.385, 0.411, 0.952], ["H", "1a", 0.4054, 0.0111, 0.1963], ["H", "1a", 0.4917, 0.7639, 0.0346], ["H", "1a", 0.6822, 0.6914, 0.1469], ["H", "1a", 0.7534, 0.3002, 0.6784], ["H", "1a", 0.774, 0.7821, 0.4446], ["H", "1a", 0.7807, 0.8074, 0.8823], ["H", "1a", 0.8664, 0.6309, 0.0213], ["H", "1a", 0.8966, 0.0337, 0.5543], ["H", "1a", 0.9464, 0.7494, 0.3142], ["H", "1a", 0.9144, 0.0004, 0.7386], ["O", "1a", 0.7432, 1.0009, 0.3504], ["O", "1a", 0.9281, 0.9053, 0.0843], ["N", "1a", 0.2202, 0.4279, 0.1482], ["N", "1a", 0.2502, 0.2432, 0.1206], ["N", "1a", 0.3118, 0.4591, 0.2439], ["I", "1a", 0.3746, 0.6712, 0.6682]], "relaxed_in": "r²SCAN+rVV10", "starting_structure": "a measured one from the Crystallography Open Database"}, "ground_state": {"method": "r²SCAN+rVV10", "program": "dft", "energy_above_hull_meV_per_atom": 306, "band_gap_eV": 3.19, "band_gap_with_spin_orbit_eV": 3.17, "magnetic_order": "none"}, "notes_on_the_results": {"notes": ["With 2% less and more volume (steps of 0.02 in ln V), and the shape and atoms relaxed, the pressure changes by +0.26 and −0.22 GPa, which is a bulk modulus of 12.0 GPa. Each 1% of volume changes a by 0.57%, b by 0.17% and c by 0.23%, and the angles too.", "The r²SCAN+rVV10 gap changes by −35 meV when squeezed and by +33 meV when stretched, so dE/d ln V is 1.71 eV and dE/dP is −142.0 meV per GPa.", "The least direct gap changes by −40 meV when squeezed and by +36 meV when stretched, so its dE/d ln V is 1.89 eV and its dE/dP is −157.2 meV per GPa.", "The remaining notes are on the crystal's structure and ground state.", "Its volume ends 6% smaller than in the measured structure from which it began. The calculation leaves out thermal and zero-point expansion."]}, "run_times": {"this_property": ["r²SCAN+rVV10 relaxation in a fixed cell, 11 runs (36 atoms, 112 k-points): from 18 s (1 step) to 2.2 min (9 steps) on 16 vCPUs, summing to 12 min.", "r²SCAN+rVV10 single point with band energies, 3 runs (36 atoms): from 10 s (24 k-points, bands at 50 k-points) to 24 s (30 k-points, bands at 44 k-points) on 16 vCPUs, summing to 45 s.", "Together these used 3.5 vCPU-hours."]}}